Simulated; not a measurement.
{"formula": "Pd14AuGe", "space_group": "Amm2", "property": "Bader charges", "method": {"name": "r²SCAN, with Bader's analysis of the density", "program": "our DFT code", "known_error": "In our tests on over 100 crystals, our DFT code's and VASP's mean charges of an element differed by 0.01 e in the median, and by about 0.3 e at most, in perchlorates, where our DFT code's match a calculation with all the electrons."}, "notes": ["A Bader charge is not an oxidation state: in a salt it's usually smaller, and in an alloy it also counts how the atoms share the space.", "Our own script averages the atoms' charges, and gives any maximum of the density on a bond between two like atoms of a non-metal or metalloid to those atoms.", "Electrons between the atoms, as in an electride, count as an atom's unless the density has a maximum there.", "The values leave out spin–orbit coupling."], "caution": "The crystal's structure or ground state is in some doubt; see the notes after the results.", "structure": {"cell": {"a": 9.067, "b": 5.578, "c": 9.546}, "sites": [["Pd", "2a", 0, 0, 0], ["Pd", "2a", 0, 0, 0.5006], ["Pd", "4c", 0.2459, 0, 0.1677], ["Pd", "4c", 0.2543, 0, 0.67], ["Pd", "4d", 0, 0.2488, 0.7507], ["Pd", "4e", 0.5, 0.248, 0.0841], ["Pd", "8f", 0.252, 0.2469, 0.9178], ["Au", "2b", 0.5, 0, 0.3331], ["Ge", "2b", 0.5, 0, 0.836]], "relaxed_in": "r²SCAN", "starting_structure": "a calculated one from the Alexandria database"}, "values": {"mean_charges_e": {"Pd": -0.02, "Au": -0.21, "Ge": 0.54}, "mean_basin_volumes_Å3": {"Pd": 15.1, "Au": 16.9, "Ge": 13.4}}, "ground_state": {"method": "r²SCAN", "program": "our DFT code", "energy_above_hull_meV_per_atom": 60, "magnetic_order": "ferromagnetic", "kind_of_order_is_decided_in_this_method": false}, "notes_on_the_results": {"notes": ["The remaining notes are on the crystal's structure and ground state.", "The magnetic order is undecided, since the lowest states are too close to rank with confidence. DFT often gives a metal weak moments that the real one lacks, so this one's may not be real."]}, "run_times": {"this_property": ["Our DFT code, r²SCAN single point with Bader charges (16 atoms, 960 k-points, spin-polarised): 5.8 min on 16 vCPUs (Intel Xeon)."]}}